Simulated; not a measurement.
{"formula": "Sc4Ti3O12", "space_group": "P1", "property": "Seebeck coefficient against doping and temperature", "of": {"carriers": "holes"}, "method": {"name": "Boltzmann equation at a constant relaxation time, on r²SCAN's bands with spin–orbit coupling", "program": "The DFT code and BoltzTraP2 26.3.1", "known_error": "In our only tests with gaps over 1 eV in r²SCAN, on three oxides and TiCoSb, whose gaps reach 2.2 eV, it fell short of all 14 measured coefficients, typically by a third."}, "notes": ["BoltzTraP2 interpolated the bands from 246 k-points that symmetry leaves distinct, and misses further points near the edges by about 1 meV.", "Each mass is that of one parabolic band with as many holes and the same conductivity or Seebeck coefficient.", "The values without an axis are for grains of all orientations side by side. In so low a symmetry the axes are the conductivity's principal ones, which are found anew at each doping and temperature.", "While one sign of carrier conducts, the coefficient depends on how the relaxation time changes with energy, and not on its length. The second set of values has scattering in proportion to the density of states, which in doped crystals missed measurements by more, nearly always falling short, and sometimes had the wrong sign.", "Doping only moves the Fermi level in the static crystal's bands, which is crude at 10²¹ per cm³. Phonon drag and polarons are left out, and whether the crystal can be so doped or so heated isn't calculated.", "The remaining notes are on the crystal's structure and ground state.", "In a wide-gap oxide of Ti, V, Nb, Ta, Mo or W, the gap in r²SCAN is typically 0 to 15% below the measured edge of absorption, by our tests."], "caution": "Some of these results are doubtful; see the notes after them.", "structure": {"cell": {"a": 5.9, "b": 5.964, "c": 6.047, "alpha": 99.46, "beta": 99.46, "gamma": 99.23}, "sites": [["Sc", "1a", 0, 0, 0], ["Sc", "1a", 0.0885, 0.5581, 0.2518], ["Sc", "1a", 0.5379, 0.2988, 0.193], ["Sc", "1a", 0.6964, 0.826, 0.4801], ["Ti", "1a", 0.237, 0.0824, 0.5354], ["Ti", "1a", 0.3799, 0.6953, 0.8724], ["Ti", "1a", 0.7577, 0.3969, 0.7302], ["O", "1a", 0.0671, 0.5955, 0.8984], ["O", "1a", 0.2057, 0.261, 0.2992], ["O", "1a", 0.3012, 0.7737, 0.5581], ["O", "1a", 0.3524, 0.9964, 0.9846], ["O", "1a", 0.4299, 0.3697, 0.7609], ["O", "1a", 0.4641, 0.6295, 0.1807], ["O", "1a", 0.5731, 0.126, 0.4758], ["O", "1a", 0.7016, 0.7491, 0.8108], ["O", "1a", 0.8083, 0.2817, 0.022], ["O", "1a", 0.8169, 0.5037, 0.4577], ["O", "1a", 0.9669, 0.8691, 0.286], ["O", "1a", 0.987, 0.1101, 0.6848]], "relaxed_in": "r²SCAN", "starting_structure": "a calculated one from the Alexandria database"}, "values": {"net_doping_per_cm3": [1e+18, 1e+19, 1e+20, 1e+21], "seebeck_coefficient_microvolt_per_K": {"300 K": [711, 513, 322, 153], "600 K": [794, 596, 398, 202], "900 K": [828, 630, 432, 234]}, "seebeck_coefficient_with_scattering_by_density_of_states_microvolt_per_K": {"300 K": [571, 374, 184, 54], "600 K": [708, 509, 313, 134], "900 K": [770, 572, 374, 183]}, "seebeck_coefficient_by_axis_microvolt_per_K": {"best conducting": {"300 K": [703, 505, 315, 147], "600 K": [785, 587, 389, 193], "900 K": [819, 620, 422, 224]}, "second": {"300 K": [704, 507, 318, 156], "600 K": [795, 597, 399, 204], "900 K": [830, 631, 433, 235]}, "third": {"300 K": [754, 556, 360, 169], "600 K": [820, 622, 423, 227], "900 K": [852, 654, 455, 257]}}, "conductivity_over_relaxation_time_1e18_per_ohm_m_s": {"300 K": [0.0092, 0.092, 0.88, 7.2], "600 K": [0.0055, 0.055, 0.54, 4.9], "900 K": [0.0039, 0.039, 0.39, 3.6]}, "conductivity_over_relaxation_time_by_axis_1e18_per_ohm_m_s": {"best conducting": {"300 K": [0.017, 0.17, 1.6, 13], "600 K": [0.0094, 0.094, 0.93, 8.2], "900 K": [0.0064, 0.064, 0.63, 5.8]}, "second": {"300 K": [0.0068, 0.067, 0.64, 5.1], "600 K": [0.004, 0.04, 0.39, 3.6], "900 K": [0.0028, 0.028, 0.28, 2.6]}, "third": {"300 K": [0.0041, 0.041, 0.41, 3.9], "600 K": [0.0031, 0.031, 0.31, 3.0], "900 K": [0.0025, 0.025, 0.25, 2.4]}}, "fermi_level_below_the_valence_band_top_eV": {"300 K": [-0.14, -0.08, -0.02, 0.05], "600 K": [-0.36, -0.24, -0.12, 0.01], "900 K": [-0.6, -0.42, -0.24, -0.06]}, "conductivity_mass_in_electron_masses": {"300 K": [3.1, 3.1, 3.2, 3.9], "600 K": [5.1, 5.1, 5.2, 5.7], "900 K": [7.2, 7.2, 7.3, 7.8]}, "seebeck_mass_in_electron_masses": {"300 K": [5.4, 5.4, 5.7, 6.3], "600 K": [5.1, 5.1, 5.1, 4.9], "900 K": [4.5, 4.5, 4.4, 4.3]}, "highest_power_factor_over_relaxation_time_1e10_W_per_m_K2_s": {"300 K": 17, "600 K": 20, "900 K": 20}, "doping_at_that_power_factor_per_cm3": {"300 K": 8e+20, "600 K": 1e+21, "900 K": 1e+21}, "seebeck_coefficient_at_that_power_factor_microvolt_per_K": {"300 K": 167, "600 K": 202, "900 K": 234}, "gap_of_these_bands_eV": 3.31}, "ground_state": {"method": "r²SCAN", "program": "dft", "energy_above_hull_meV_per_atom": 16, "magnetic_order": "none"}, "notes_on_the_results": {"notes": ["The bands have a gap of 3.31 eV, against a gap of 3.31 eV without spin–orbit coupling.", "Within 0.3 eV of their top, the valence bands have maxima at Γ (one valley), at a point near k = (0.07, 0.07, −0.07) (2 valleys, in one spin–orbit branch, 0.12 eV lower), at Γ (one valley, in one spin–orbit branch, 0.13 eV lower), at a point near k = (−0.32, 0.26, 0.37) (2 valleys, 0.20 eV lower) and further off at other points. Here k is in the reciprocal axes of the conventional cell. Valleys with a barrier of under 15 meV between them count as one. Where the coupling parts the spins, a valley that is named for a point may lie beside it.", "The highest power factor is sought among the dopings of 10¹⁷ to 10²¹ per cm³ that give the coefficient the carriers' own sign, and leave the Fermi level within 0.5 eV of the gap. At 600 and 900 K it is still rising at one of those limits."]}, "run_times": {"this_property": ["r²SCAN+SOC single point with band energies, 2 runs (19 atoms, 48 k-points): 1.7 min (bands at 106 k-points) and 2.5 min (bands at 180 k-points) on 16 vCPUs (Intel Xeon).", "BoltzTraP2, band interpolation and Boltzmann transport (19 atoms, 36 bands, 246 irreducible k-points): 10 s on 4 vCPUs (AMD EPYC).", "BoltzTraP2, band interpolation and search for valleys (19 atoms, 36 bands, 246 irreducible k-points): 2 s on 4 vCPUs (AMD EPYC).", "Together these used 67 vCPU-minutes."]}}